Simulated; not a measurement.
{"formula": "La7Ni5In6Ge3", "space_group": "P-6", "property": "electric field gradients and quadrupole couplings", "method": {"name": "r²SCAN", "program": "our DFT code", "known_error": "In our tests on 74 crystals, 83 quadrupole couplings of various elements lay typically 10% from the measured ones, and within 25% four times in five, though small ones can be far off."}, "notes": ["The gradients are for atoms at rest. Vzz is the tensor's principal value of largest size. A coupling is the size of eQVzz/h, for the isotope's tabulated quadrupole moment Q (Stone, IAEA, INDC(NDS)-0833, 2021). A site's number counts its element's sites in the structure's order.", "Spin–orbit coupling is left out, which can move the gradients at and beside In. In our tests it moved some heavy elements' by next to nothing, and Bi's in Bi₂Se₃ by over half."], "caution": "Some of these results are doubtful; see the notes after them.", "structure": {"cell": {"a": 11.461, "c": 4.285}, "sites": [["La", "1a", 0, 0, 0], ["La", "3j", 0.0717, 0.3809, 0], ["La", "3j", 0.379, 0.2968, 0], ["Ni", "1c", "1/3", "2/3", 0], ["Ni", "1e", "2/3", "1/3", 0], ["Ni", "3k", 0.2486, 0.0867, 0.5], ["In", "3k", 0.1699, 0.6488, 0.5], ["In", "3k", 0.5168, 0.1726, 0.5], ["Ge", "3k", 0.0813, 0.8498, 0.5]], "relaxed_in": "r²SCAN", "starting_structure": "a guess, made by putting other elements into another crystal's structure, and relaxing or resizing it with learned potentials"}, "values": {"sites": {"La1": {"Vzz_1e21_V_per_m2": -6.42, "asymmetry": 0.0, "isotope": "139La", "quadrupole_coupling_size_MHz": 32.0, "highest_NQR_line_MHz": 6.85}, "La2": {"Vzz_1e21_V_per_m2": 6.27, "asymmetry": 0.69, "isotope": "139La", "quadrupole_coupling_size_MHz": 31.2, "highest_NQR_line_MHz": 6.35}, "La3": {"Vzz_1e21_V_per_m2": 13.7, "asymmetry": 0.19, "isotope": "139La", "quadrupole_coupling_size_MHz": 68.3, "highest_NQR_line_MHz": 14.6}, "Ni1": {"Vzz_1e21_V_per_m2": -0.57, "asymmetry": 0.0, "isotope": "61Ni", "quadrupole_coupling_size_MHz": 2.24, "highest_NQR_line_MHz": 1.12}, "Ni2": {"Vzz_1e21_V_per_m2": 0.81, "asymmetry": 0.0, "isotope": "61Ni", "quadrupole_coupling_size_MHz": 3.18, "highest_NQR_line_MHz": 1.59}, "Ni3": {"Vzz_1e21_V_per_m2": 8.34, "asymmetry": 0.2, "isotope": "61Ni", "quadrupole_coupling_size_MHz": 32.7, "highest_NQR_line_MHz": 16.4}, "In1": {"Vzz_1e21_V_per_m2": -8.6, "asymmetry": 0.3, "Vzz_axis": "along c", "isotope": "115In", "quadrupole_coupling_size_MHz": 160, "highest_NQR_line_MHz": 26.6}, "In2": {"Vzz_1e21_V_per_m2": 12.3, "asymmetry": 0.07, "Vzz_axis": "at right angles to c", "isotope": "115In", "quadrupole_coupling_size_MHz": 230, "highest_NQR_line_MHz": 38.2}, "Ge": {"Vzz_1e21_V_per_m2": 10.7, "asymmetry": 0.04, "isotope": "73Ge", "quadrupole_coupling_size_MHz": 50.5, "highest_NQR_line_MHz": 8.42}}}, "ground_state": {"method": "r²SCAN", "program": "our DFT code", "energy_above_hull_meV_per_atom": 0, "magnetic_order": "none"}, "notes_on_the_results": {"notes": ["By Löwdin's projections, In1's p orbital along the axis of Vzz holds 0.85 electrons, and the two across it 0.68 each on average; In2's p orbital along the axis of Vzz holds 0.67 electrons, and the two across it 0.83 each on average. These counts move charge from anions to cations, so they compare only between sites with like neighbours, and to about 0.03 electron. In our tests an imbalance of under 0.2 electron followed the gradient poorly.", "The gradient at Ni1, Ni2 and Ni3 is less sure than the known error says. In our repeats of gradients over 0.3 × 10²¹ V/m² that passed our other checks, our DFT code's and VASP's sizes differed by over a quarter at 17 of 48 sites of Ni and 12 of 44 of Ir, against 4% of all others.", "At La1, La2, La3, Ni1, Ni2, Ni3 and Ge, a coarser mesh of k-points may change the gradient by up to a quarter, or by 0.04 × 10²¹ V/m² where it is small."]}, "run_times": {"this_property": ["Our DFT code, r²SCAN single point with electric field gradients, 2 runs (21 atoms): 56 s (540 k-points) and 81 s (300 k-points) on 16 vCPUs.", "Our DFT code, r²SCAN single point (21 atoms, 300 k-points): 40 s on 16 vCPUs (AMD EPYC).", "Together these used 47 vCPU-minutes."]}}